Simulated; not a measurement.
{"formula": "C7H4N3OTl", "space_group": "P2_1/c", "property": "spin–orbit splittings at the band edges", "method": {"name": "r²SCAN with spin–orbit coupling", "program": "dft", "known_error": "In our tests on 11 semiconductors with no atom heavier than tellurium, r²SCAN's split-off energies were typically 5% under the measured ones (in Carrier and Wei, arXiv:cond-mat/0403409), while its gaps are usually too narrow, and its spin splittings have had only one test against measurement (Sakano et al., arXiv:1205.3005)."}, "notes": ["The bands, and so the gap, were made self-consistent with spin–orbit coupling, with no atom moved.", "The crystal has an inversion, which with time reversal keeps every level twofold, so no band's spins are split.", "Coordinates of k are in the reciprocal axes of the conventional cell.", "The remaining notes are on the crystal's structure and ground state.", "The gap in r²SCAN+rVV10 is typically 20 to 30% too narrow, by our tests."], "values": {"r²SCAN_gap_without_the_coupling_eV": 2.0, "r²SCAN_gap_with_the_coupling_eV": 1.96, "valence_top_at": "near k = (0.25, 0, 0.08)", "conduction_bottom_at": "zone-boundary point k = (0.5, 0.5, −0.5)", "valence_spin_splitting_meV": 0, "valence_spin_splitting_coefficient_α_eV_Å": 0, "conduction_spin_splitting_meV": 0, "conduction_spin_splitting_coefficient_α_eV_Å": 0}, "structure": {"cell": {"a": 3.73, "b": 12.538, "c": 16.837, "beta": 102.28}, "sites": [["Tl", "4e", 0.2179, 0.0143, 0.1054], ["C", "4e", 0.0533, 0.2471, 0.7991], ["C", "4e", 0.0717, 0.5967, 0.1297], ["C", "4e", 0.0812, 0.1988, 0.3731], ["C", "4e", 0.1203, 0.7038, 0.2723], ["C", "4e", 0.2401, 0.5541, 0.204], ["C", "4e", 0.263, 0.2454, 0.4503], ["C", "4e", 0.2534, 0.192, 0.5245], ["O", "4e", 0.4045, 0.6262, 0.4763], ["N", "4e", 0.2654, 0.6055, 0.2746], ["N", "4e", 0.248, 0.1501, 0.5855], ["N", "4e", 0.4381, 0.1631, 0.9526], ["H", "4e", 0.0593, 0.55, 0.0751], ["H", "4e", 0.1691, 0.1682, 0.7972], ["H", "4e", 0.1451, 0.7561, 0.8303], ["H", "4e", 0.3595, 0.0252, 0.7062]], "relaxed_in": "r²SCAN+rVV10", "starting_structure": "a measured one from the Crystallography Open Database"}, "ground_state": {"method": "r²SCAN+rVV10", "program": "dft", "energy_above_hull_meV_per_atom": 366, "magnetic_order": "none"}, "notes_on_the_results": {"notes": ["Without the coupling, neither edge is a threefold level that lies clear of the other bands, so no split-off energy is given."]}, "run_times": {"this_property": ["r²SCAN single point, 2 runs (64 atoms): 8 s (12 k-points) and 16 s (60 k-points) on 16 vCPUs (AMD EPYC).", "r²SCAN single point with band energies, 3 runs (64 atoms, 12 k-points): from 18 s (bands at 25 k-points) to 24 s (bands at 41 k-points) on 16 vCPUs (AMD EPYC), summing to 65 s.", "r²SCAN+SOC single point with band energies (64 atoms, 12 k-points, with a search for the band edges over many further k-points): 60 s on 16 vCPUs (AMD EPYC).", "Together these used 40 vCPU-minutes."]}}